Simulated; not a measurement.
{"material": "amorphous SiO₂/largely crystalline HfO₂ with an oxide layer of 50% Sc and 50% V", "family": "dipole layers between amorphous silica and largely crystalline hafnia", "design": {"dopant": "Sc", "codopant": "V", "share": 50}, "added_cations_1e14_per_cm2": {"Sc": 3.63, "V": 3.63}, "method": "Learned potentials made this structure. NEP89 quenched the two films, and PET-MAD relaxed them, and then, with every mass set to 25 u, melted the middle of the stack at 5000 K, held it at 3200 K for 4.5 ps, cooled it to 1400 K in 9 ps and then to 100 K, and relaxed it. r²SCAN at 500 eV (PAW, Γ point, dipole correction) then relaxed it for up to 12 steps, towards 0.12 eV/Å. Atoms tagged 0 stayed where the potentials put them, and those tagged 2 moved as one body. The undoped stacks' and crystalline oxides' values were calculated beforehand in the DFT code, with the same PAW files. A threshold shift is the vacuum step of a blank, which is the same stack with a layer of HfO₂, less this stack's.", "check_against_measurements": "This method missed its check: for six elements, differences between mean shifts were 0.32 V off, where 0.25 was allowed and predicting no change gives 0.44. That supports a large change's direction, and not its size. The other quantities are unchecked. Measured with Sc alone, in other stacks: −0.05 V for a whole film of its oxide, with fixed charge taken out (Adachi et al., ECS Transactions 11(4), 157, 2007). No measured shift was compared for V.", "limits": "There is no silicon channel, gate metal or fixed charge, and the layer was put at the interface by hand. The potentials have no explicit long-range electrostatics. PET-MAD's energies favour large dipoles more than r²SCAN's do, so it probably exaggerates differences between layers. The slab's free faces can set its gap. The melt's height is fixed by an assumed volume for each oxide, which the added thickness mostly repeats.", "note": "This is one small glass. Its step scatters from glass to glass by 0.6 to 1.2 V, depending on the layer, so only the mean of many is a prediction. A state's shares are as the DFT code divides it among the atoms, and another division would give other shares.", "zero_of_the_shifts": "The blank only adds HfO₂ to HfO₂, which should shift nothing, yet its vacuum step lies 0.26 ± 0.05 V from that of the stack with no layer, for an unknown cause. So the zero of these shifts is unsure by about that much, and those from the blank were mostly more negative than the measured ones. This layer's mean shift is negative from the blank and positive from the stack with no layer, so the calculation doesn't show which way it moves a threshold.", "threshold_shift_of_all_cells_V": {"mean": -0.174, "standard_error": 0.071, "cells": 126, "mean_from_the_stack_with_no_layer": 0.092}, "r2SCAN": {"vacuum_step_hafnia_less_silica_eV": -2.302, "slab_gap_eV": 2.191, "highest_filled_state_shares": {"O": 0.94, "Si": 0.03, "Hf": 0.0, "Sc": 0.02, "V": 0.01}, "lowest_empty_state_shares": {"O": 0.26, "Si": 0.0, "Hf": 0.02, "Sc": 0.01, "V": 0.71}, "threshold_shift_V": 0.694, "largest_force_left_eV_per_angstrom": 0.048, "dopants": {"Sc": {"effective_coordination_number": 4.43, "oxygen_bond_angstrom": 2.045, "share_of_its_oxygens_on_Si": 0.28, "share_of_its_oxygens_on_Hf": 0.56}, "V": {"effective_coordination_number": 3.96, "oxygen_bond_angstrom": 1.712, "share_of_its_oxygens_on_Si": 0.2, "share_of_its_oxygens_on_Hf": 0.53}}, "Si_O_Si_bridges": 44, "oxygens_on_one_Si": 8, "O_O_bonds": 0}, "structure_from_the_learned_potentials": {"cell_angstrom": [10.5, 10.5, 29.0], "elements": "O O O Si O Si O Si O O O Si Si O Si O Si O O Si O O O Si Si O O O Si Si O Si O Si O Si O Si O Si O O Si O Si O O O O Si O O O O O O O O O O Si O Si O Si O O O O O Si O Hf Hf O Hf O O O O O O Hf O Hf Hf O Hf O Hf O O O O O Hf Hf Hf O O Hf O Hf O O O O Hf Hf O O O Hf O O O Hf O O Hf O O O Hf O O O O O O Hf O Hf O O O Hf O O Hf O O Hf O O Sc O O O Sc O O Sc V O O O V O O V Sc O O O O V O", "tags": "111010011010001111101001000000111001010101100100101101010011110010001110222112122122121111221112111212121121212122121122212221212111212212121221111111111111111111111111", "positions_angstrom": [[2.662, 5.768, 9.902], [5.418, 4.865, 12.324], [4.424, 0.156, 9.677], [3.048, 6.274, 8.424], [5.947, 6.412, 10.351], [3.704, 4.766, 5.959], [3.866, 1.414, 7.47], [2.078, 0.997, 11.423], [2.908, 7.389, 12.104], [5.513, 8.206, 5.345], [3.538, 0.732, 12.069], [8.765, 9.824, 6.277], [5.03, 0.634, 8.286], [2.208, 0.648, 5.521], [3.068, 7.368, 13.722], [7.912, 10.262, 11.511], [5.714, 7.4, 9.019], [5.922, 1.429, 11.284], [8.292, 1.612, 9.849], [8.962, 6.721, 6.468], [3.353, 8.767, 14.406], [8.94, 5.704, 7.748], [10.147, 10.12, 5.433], [2.168, 6.061, 11.415], [7.987, 1.631, 8.264], [7.657, 6.452, 5.498], [0.04, 3.918, 8.905], [5.44, 9.821, 7.395], [5.764, 9.775, 5.788], [8.961, 4.293, 8.545], [2.138, 0.623, 15.47], [4.826, 0.251, 11.238], [0.179, 1.334, 9.155], [3.611, 1.467, 5.869], [2.461, 5.691, 5.356], [6.963, 8.974, 11.097], [8.666, 0.412, 7.467], [8.56, 3.904, 11.43], [1.766, 6.825, 7.603], [0.659, 10.234, 9.128], [6.324, 6.992, 7.542], [8.099, 4.308, 9.901], [4.112, 4.732, 13.277], [6.371, 1.542, 8.337], [6.106, 6.777, 5.936], [7.94, 2.576, 12.175], [8.414, 3.063, 7.615], [5.112, 5.533, 5.533], [1.818, 10.333, 10.324], [1.471, 6.856, 5.994], [6.518, 8.75, 9.527], [10.188, 9.128, 9.783], [4.819, 0.511, 5.193], [10.128, 8.263, 13.437], [8.879, 8.308, 6.873], [4.106, 3.504, 14.33], [3.632, 4.993, 7.58], [3.628, 3.132, 5.547], [0.59, 6.389, 11.381], [1.872, 2.441, 10.68], [7.526, 1.329, 11.24], [4.11, 6.17, 14.177], [1.202, 9.896, 5.939], [1.726, 8.403, 5.46], [6.536, 6.042, 11.905], [1.096, 9.805, 7.544], [4.09, 7.516, 8.623], [7.354, 10.024, 5.46], [7.967, 5.214, 12.18], [2.742, 4.838, 12.366], [0.42, 2.758, 9.988], [10.402, 6.494, 5.726], [4.087, 9.433, 23.373], [9.344, 9.428, 23.385], [5.234, 0.68, 23.807], [3.11, 9.476, 19.655], [1.69, 4.214, 20.113], [0.308, 2.428, 21.989], [1.74, 0.662, 20.135], [5.559, 5.932, 21.988], [5.23, 4.182, 23.803], [4.233, 7.739, 19.917], [4.083, 5.929, 23.373], [8.09, 2.428, 21.802], [5.774, 0.575, 18.043], [1.425, 0.68, 22.271], [6.922, 4.218, 20.158], [0.408, 7.71, 18.292], [5.184, 7.827, 16.188], [8.336, 5.867, 19.667], [0.311, 9.43, 21.99], [8.085, 5.931, 21.802], [1.454, 2.411, 18.174], [9.413, 4.058, 19.681], [4.218, 0.862, 19.445], [1.42, 7.678, 22.267], [5.536, 4.243, 18.532], [3.006, 2.517, 19.572], [6.284, 7.061, 13.229], [2.794, 0.684, 23.746], [0.405, 0.619, 18.595], [10.487, 7.674, 23.8], [3.044, 6.0, 19.678], [5.23, 7.68, 23.804], [1.815, 9.52, 18.034], [6.958, 0.622, 20.082], [8.048, 0.68, 23.764], [5.622, 7.668, 18.377], [4.084, 2.429, 23.375], [1.638, 5.99, 18.209], [2.833, 5.926, 21.784], [9.477, 7.569, 19.775], [1.421, 4.178, 22.268], [2.839, 9.441, 21.786], [4.416, 9.321, 18.036], [5.565, 9.433, 21.994], [8.171, 2.365, 19.71], [9.373, 1.963, 17.851], [2.79, 4.181, 23.742], [9.342, 2.425, 23.385], [0.305, 5.927, 21.985], [6.951, 7.602, 20.071], [8.045, 7.68, 23.759], [6.675, 4.18, 22.284], [10.487, 4.177, 23.803], [9.747, 9.491, 18.211], [2.837, 2.428, 21.785], [1.105, 0.978, 12.772], [2.791, 7.682, 23.736], [9.497, 0.734, 20.03], [8.304, 9.404, 19.678], [1.695, 7.789, 20.052], [9.339, 5.926, 23.384], [4.21, 4.167, 20.02], [8.044, 4.179, 23.758], [8.094, 9.438, 21.803], [8.272, 5.571, 16.244], [10.491, 0.677, 23.806], [4.468, 5.955, 18.187], [6.679, 0.681, 22.288], [6.303, 5.309, 15.512], [5.564, 2.43, 21.995], [6.674, 7.681, 22.285], [7.02, 5.82, 18.066], [8.304, 3.528, 15.966], [9.906, 7.955, 11.377], [6.926, 9.372, 18.181], [1.686, 6.713, 14.328], [7.659, 7.379, 15.565], [3.519, 9.587, 16.161], [7.33, 0.914, 16.351], [9.595, 5.859, 17.832], [3.472, 2.439, 15.829], [6.096, 6.908, 14.99], [9.848, 1.197, 15.156], [4.601, 0.78, 16.354], [5.512, 9.379, 11.781], [0.987, 1.418, 14.482], [1.461, 2.937, 14.82], [10.102, 3.367, 11.297], [0.094, 7.237, 14.685], [0.511, 4.28, 18.481], [7.871, 7.698, 11.48], [4.015, 3.106, 17.701], [9.703, 5.774, 14.862], [6.643, 2.481, 18.306], [8.638, 1.89, 16.25], [0.242, 7.944, 16.233]]}, "structure_after_r2SCAN": {"cell_angstrom": [10.5, 10.5, 29.0], "elements": "O O O Si O Si O Si O O O Si Si O Si O Si O O Si O O O Si Si O O O Si Si O Si O Si O Si O Si O Si O O Si O Si O O O O Si O O O O O O O O O O Si O Si O Si O O O O O Si O Hf Hf O Hf O O O O O O Hf O Hf Hf O Hf O Hf O O O O O Hf Hf Hf O O Hf O Hf O O O O Hf Hf O O O Hf O O O Hf O O Hf O O O Hf O O O O O O Hf O Hf O O O Hf O O Hf O O Hf O O Sc O O O Sc O O Sc V O O O V O O V Sc O O O O V O", "tags": "111010011010001111101001000000111001010101100100101101010011110010001110222112122122121111221112111212121121212122121122212221212111212212121221111111111111111111111111", "positions_angstrom": [[2.604, 5.69, 9.841], [5.228, 4.779, 12.189], [4.432, 0.175, 9.685], [3.048, 6.274, 8.424], [5.947, 6.321, 10.237], [3.704, 4.766, 5.959], [3.866, 1.414, 7.47], [2.074, 0.97, 11.293], [2.717, 7.394, 11.883], [5.513, 8.206, 5.345], [3.495, 0.756, 12.03], [8.765, 9.824, 6.277], [5.03, 0.634, 8.286], [2.208, 0.648, 5.521], [2.889, 7.435, 13.488], [7.875, 10.279, 11.509], [5.703, 7.397, 8.993], [5.908, 1.47, 11.303], [8.284, 1.63, 9.855], [8.962, 6.721, 6.468], [3.112, 8.878, 14.088], [8.94, 5.704, 7.748], [10.147, 10.12, 5.433], [1.992, 6.023, 11.284], [7.987, 1.631, 8.264], [7.657, 6.452, 5.498], [0.04, 3.918, 8.905], [5.44, 9.821, 7.395], [5.764, 9.775, 5.788], [8.961, 4.293, 8.545], [1.756, 0.686, 15.278], [4.82, 0.286, 11.244], [0.161, 1.356, 9.142], [3.611, 1.467, 5.869], [2.461, 5.691, 5.356], [6.939, 8.98, 11.109], [8.666, 0.412, 7.467], [8.547, 3.892, 11.425], [1.766, 6.825, 7.603], [0.636, 10.266, 9.066], [6.324, 6.992, 7.542], [8.106, 4.314, 9.903], [3.923, 4.768, 13.147], [6.371, 1.542, 8.337], [6.106, 6.777, 5.936], [7.956, 2.563, 12.192], [8.414, 3.063, 7.615], [5.112, 5.533, 5.533], [1.837, 10.302, 10.208], [1.471, 6.856, 5.994], [6.455, 8.738, 9.554], [10.106, 9.198, 9.661], [4.819, 0.511, 5.193], [10.19, 8.48, 13.125], [8.879, 8.308, 6.873], [3.904, 3.595, 14.234], [3.632, 4.993, 7.58], [3.628, 3.132, 5.547], [0.418, 6.305, 11.223], [1.889, 2.444, 10.617], [7.511, 1.337, 11.24], [3.965, 6.265, 13.953], [1.202, 9.896, 5.939], [1.726, 8.403, 5.46], [6.374, 5.892, 11.777], [1.096, 9.805, 7.544], [4.09, 7.516, 8.623], [7.354, 10.024, 5.46], [7.81, 5.151, 12.161], [2.541, 4.842, 12.285], [0.414, 2.764, 9.979], [10.402, 6.494, 5.726], [3.922, 9.633, 22.906], [9.179, 9.628, 22.918], [5.069, 0.88, 23.34], [2.958, 9.676, 19.222], [1.519, 4.393, 19.637], [0.143, 2.628, 21.521], [1.558, 0.869, 19.656], [5.395, 6.132, 21.521], [5.065, 4.382, 23.335], [4.064, 7.917, 19.493], [3.918, 6.129, 22.905], [7.925, 2.628, 21.335], [5.592, 0.769, 17.574], [1.26, 0.88, 21.803], [6.766, 4.413, 19.703], [0.245, 7.885, 17.892], [4.959, 8.0, 15.825], [8.188, 6.051, 19.225], [0.146, 9.629, 21.523], [7.92, 6.131, 21.334], [1.33, 2.602, 17.633], [9.257, 4.228, 19.193], [4.05, 1.056, 19.032], [1.255, 7.878, 21.799], [5.38, 4.438, 18.09], [2.851, 2.713, 19.125], [6.102, 7.062, 12.932], [2.629, 0.884, 23.279], [0.247, 0.807, 18.096], [10.322, 7.874, 23.333], [2.891, 6.183, 19.222], [5.065, 7.88, 23.336], [1.682, 9.676, 17.602], [6.796, 0.819, 19.619], [7.883, 0.88, 23.296], [5.465, 7.86, 17.968], [3.92, 2.629, 22.908], [1.488, 6.176, 17.754], [2.668, 6.126, 21.316], [9.305, 7.764, 19.349], [1.256, 4.378, 21.801], [2.674, 9.64, 21.318], [4.28, 9.516, 17.656], [5.4, 9.632, 21.526], [8.013, 2.554, 19.236], [9.184, 2.109, 17.351], [2.626, 4.381, 23.274], [9.177, 2.625, 22.918], [0.14, 6.127, 21.518], [6.79, 7.817, 19.629], [7.88, 7.88, 23.291], [6.51, 4.38, 21.817], [10.322, 4.376, 23.336], [9.602, 9.674, 17.78], [2.673, 2.627, 21.317], [0.977, 0.885, 12.537], [2.626, 7.882, 23.268], [9.347, 0.947, 19.545], [8.141, 9.61, 19.212], [1.529, 7.974, 19.615], [9.174, 6.126, 22.917], [4.058, 4.367, 19.593], [7.879, 4.379, 23.291], [7.929, 9.637, 21.335], [8.099, 5.74, 15.841], [10.326, 0.877, 23.338], [4.314, 6.145, 17.754], [6.515, 0.881, 21.82], [6.097, 5.44, 15.246], [5.399, 2.63, 21.527], [6.51, 7.881, 21.818], [6.872, 6.025, 17.66], [8.151, 3.712, 15.48], [9.852, 7.969, 11.154], [6.774, 9.574, 17.714], [1.562, 6.739, 14.156], [7.436, 7.534, 15.227], [3.252, 9.712, 15.838], [7.023, 1.133, 15.877], [9.443, 6.055, 17.408], [3.089, 2.53, 15.607], [5.868, 7.025, 14.684], [9.522, 1.277, 14.706], [4.294, 0.927, 15.992], [5.495, 9.419, 11.805], [0.707, 1.452, 14.162], [1.202, 2.982, 14.416], [10.1, 3.367, 11.301], [-0.005, 7.4, 14.361], [0.357, 4.47, 17.997], [7.902, 7.741, 11.417], [3.861, 3.269, 17.34], [9.502, 6.006, 14.46], [6.49, 2.683, 17.848], [8.374, 2.061, 15.78], [0.094, 8.171, 15.868]]}, "run_times": ["melt and quench of 2 cells with the learned potential PET-MAD, 64 runs (168 atoms): 1,994 to 5,073 s each on 4 vCPUs (AMD EPYC, Intel Xeon).", "r²SCAN relaxation, 128 runs (168 atoms): 128 to 999 s each on 16 vCPUs (AMD EPYC, Intel Xeon).", "HSE06 single point, 4 runs (168 atoms): 721 to 1,553 s each on 16 vCPUs (AMD EPYC, Intel Xeon)."]}